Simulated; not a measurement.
{"formula": "MgZn2MoN4", "space_group": "I-42m", "property": "piezoelectric response", "method": {"name": "r²SCAN, from the Berry phases and stresses of strained cells, the Born charges and the vibrations at Γ, at 0 K", "program": "dft", "known_error": "In our tests of r²SCAN on three crystals like wurtzite, d₃₃ was 2 to 20% from the measured one, and a soft crystal's coefficients, or those whose electrons' and atoms' parts largely cancel, can be much further off."}, "notes": ["The coefficients are the independent ones of one domain, in Voigt's notation, with x along a and y in the plane of a and b. e is for a held strain, and d for a free crystal. Both change sign in the inverted crystal.", "The remaining notes are on the crystal's structure and ground state.", "The gap in r²SCAN is typically 20 to 30% too narrow, by our tests."], "caution": "Some of these results are doubtful; see the notes after them.", "structure": {"cell": {"a": 4.69, "c": 8.945}, "sites": [["Mg", "2a", 0, 0, 0], ["Zn", "4d", 0, 0.5, 0.25], ["Mo", "2b", 0, 0, 0.5], ["N", "8i", 0.23, 0.23, 0.3803]], "relaxed_in": "r²SCAN", "starting_structure": "a calculated one from the Alexandria database"}, "values": {"largest_longitudinal_e_C_per_m2": 0.4, "largest_longitudinal_d_pC_per_N": 2.3, "largest_shear_d_pC_per_N": 6.4, "size_of_hydrostatic_d_pC_per_N": 0.0, "largest_longitudinal_g_mV_m_per_N": 19.8, "largest_thickness_coupling_k2_percent": 0.5, "largest_shear_thickness_coupling_k2_percent": 1.5, "largest_clamped_film_e31f_C_per_m2": 0.57, "largest_harvesting_figure_GPa": 2.4, "e_C_per_m2": {"e14": -0.24, "e36": -0.57}, "d_pC_per_N": {"d14": -2.8, "d36": -6.4}, "elastic_constants_GPa": {"C11": 215, "C12": 120, "C13": 123, "C33": 191, "C44": 86.1, "C66": 89.3}}, "ground_state": {"method": "r²SCAN", "program": "dft", "energy_above_hull_meV_per_atom": 12, "magnetic_order": "none"}, "notes_on_the_results": {"notes": ["The longitudinal e is largest in size along (x, y, z) = (0.58, 0.58, 0.58), at −0.40 C/m². Of that, +1.35 comes from the electrons with the atoms held, and −1.75 from the atoms' shifts.", "A plate's most nearly longitudinal thickness vibration has a coupling k² of up to 0.5%, with the plate's normal along (x, y, z) = (0.58, 0.58, 0.58). Along it, the static permittivity with the cell held is 13.0, and the stiffness against stretching is 267 GPa. A shear thickness vibration's k² is up to 1.5%, with the normal along (x, y, z) = (0.73, 0.00, 0.69). Its motion is along (x, y, z) = (0.00, 1.00, 0.00), with an e of 0.40 C/m² in size and a stiffness at zero field of 87.8 GPa. The static permittivity along that normal is 13.4.", "In a film that its substrate holds in the plane, the transverse coefficient e₃₁,f, which is the charge on its faces for a stretch in the plane, is up to 0.57 C/m² in size, with the film's normal along c. With that normal, e₃₁,f is −0.57 C/m² for a stretch along (x, y, z) = (0.71, 0.71, 0.00), against +0.57 for one across that. Of the −0.57, +1.22 comes from the electrons with the atoms held, and −1.79 from the atoms' shifts. The harvesting figure e₃₁,f²/ε is up to 2.4 GPa, with the normal along c, where the film's relative permittivity is 15.0.", "In size, the largest longitudinal d is 2.3 pC/N, along (x, y, z) = (0.58, 0.58, 0.58). The largest voltage coefficient g of a plate with electrodes on its faces, which is d over the free crystal's permittivity, both along its normal, is 19.8 mV m/N, along (x, y, z) = (0.59, 0.59, 0.54). The largest shear coefficient of any cut is 6.4 pC/N in size, with the field along c, and the shear in the plane normal to the field. The crystal isn't polar, so an equal pressure on all sides gives no polarisation.", "The electrons' and the atoms' parts largely cancel, so e and the figures that follow from it are rough."]}, "run_times": {"this_property": ["r²SCAN DFPT Γ-point phonons, permittivity and Born charges with their ground state (8 atoms, 147 k-points, further k-points of its own for the field's response): 23 s on 16 vCPUs (Intel Xeon).", "r²SCAN single point with Berry-phase polarisation, 5 runs (8 atoms, 6×6×6 k-mesh): 13 to 21 s each on 4 vCPUs (Intel Xeon), summing to 89 s.", "Together these used 12 vCPU-minutes."]}}